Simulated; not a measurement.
{"formula": "LiGaS2", "space_group": "Pna2_1", "property": "relaxed structure and ground state", "method": {"name": "PBE0", "program": "dft", "in_general": "The crystal is relaxed with density functional theory in a plane-wave PAW code, using PBE0, a hybrid functional with a quarter of exact exchange, with spin. DFT starts from a learned potential's guess (PET-MAD or PET-OMat) where that lies near the starting structure, and from the starting structure too where the guess goes far. A few collinear magnetic orders are tried wherever a moment survives, and the relaxation keeps the starting symmetry unless such an order lowers it. All this is at 0 K, for perfectly ordered crystals, without zero-point energy, spin–orbit coupling, a Hubbard U or long-range dispersion forces. Here r²SCAN relaxes each crystal first and searches its magnetic orders. PBE0 then relaxes it again on a coarser k-mesh, and its energy is corrected to the usual mesh by the change that r²SCAN shows between the two. In HSE06, where we tested it, that leaves an error of about 2 meV per atom in an insulator, and up to 20 in a metal. Where both functionals give a crystal no moments and a gap of over 0.15 eV, and r²SCAN shows that the coarser mesh displaces its structure, that is corrected in the same way."}, "values": {"volume_Å3_per_atom": 20.12, "density_g_per_cm3": 2.9, "formation_energy_eV_per_atom": -1.174, "band_gap_eV": 4.94, "least_direct_gap_eV": 4.94, "magnetic_order": "none"}, "structure": {"cell": {"a": 6.555, "b": 7.88, "c": 6.232}, "sites": [["Li", "4a", 0.0859, 0.1221, 0], ["Ga", "4a", 0.073, 0.6262, 0.0048], ["S", "4a", 0.0662, 0.6163, 0.3717], ["S", "4a", 0.0955, 0.1367, 0.3905]], "relaxed_in": "PBE0", "starting_structure": "a measured one from the Crystallography Open Database", "before_relaxation": {"space_group": "Pna2_1", "cell": {"a": 6.513, "b": 7.863, "c": 6.218}, "sites": [["Li", "4a", 0.083, 0.123, 0], ["Ga", "4a", 0.0735, 0.626, 0.0068], ["S", "4a", 0.0662, 0.6164, 0.3734], ["S", "4a", 0.0944, 0.1367, 0.392]]}}, "measured": ["Measured at an unlisted temperature: a = 6.513 Å, b = 7.863 Å and c = 6.218 Å (Isaenko et al., Crystal Research and Technology 38, 379, 2003; COD 1531588). The relaxed volume is 1.1% larger. In the measured cell, the relaxed fractional coordinates put every atom within 0.03 Å of its measured place."], "notes_on_the_results": {"notes": ["Relaxed LiGaS₂: space group Pna2_1, 16 atoms in the primitive cell, 20.12 Å³ per atom, 2.90 g/cm³", "Neighbours: Li has 4 S at 2.42 to 2.46 Å [LiS₄ tetrahedron, angles 107 to 115°]. Ga has 4 S (1 at 2.27, 1 at 2.28 and 2 at 2.29 Å) [GaS₄ tetrahedron]. S1 has 2 Ga at 2.27 and 2.29 Å and 2 Li at 2.42 and 2.43 Å. S2 has 2 Ga at 2.28 and 2.29 Å and 2 Li at 2.44 and 2.46 Å. The shortest Li–Ga distance is 3.74 Å, Ga–Ga 3.81 Å and Li–Li 3.83 Å.", "Formation energy: −1.174 eV per atom, from bcc Li (space group Im-3m), α-Ga (space group Cmce) and orthorhombic S₈ (space group Fddd).", "Magnetism: no moments.", "r²SCAN had relaxed the crystal to 20.06 Å³ per atom.", "Band gap (PBE0): 4.94 eV, direct, at Γ. On this structure r²SCAN's gap is 3.65 eV, and direct."]}, "run_times": {"this_calculation": ["r²SCAN single point, 4 runs (16 atoms): from 5 s (12 k-points) to 23 s (120 k-points) on 4 vCPUs (AMD EPYC), summing to 62 s.", "r²SCAN relaxation (16 atoms, 36 k-points, 5 steps): 22 s on 4 vCPUs (AMD EPYC).", "PBE0 relaxation (16 atoms, 12 k-points, 4 steps): 27 s on 16 vCPUs (AMD EPYC).", "r²SCAN single point with band energies (16 atoms, 36 k-points, bands at 55 k-points): 25 s on 16 vCPUs (Intel Xeon).", "r²SCAN single point with band energies (16 atoms, 36 k-points, bands at 19 k-points): 10 s on 4 vCPUs (AMD EPYC).", "PBE0 single point with band energies (16 atoms, 3×3×3 k-mesh, bands at 2 k-points): 39 s on 16 vCPUs (AMD EPYC).", "Together these used 31 vCPU-minutes."]}}